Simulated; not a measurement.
{"formula": "FrBiMgTe3", "space_group": "P2_1/m", "property": "Bader charges", "method": {"name": "r²SCAN+rVV10, with Bader's analysis of the density", "program": "our DFT code", "known_error": "In our tests on over 100 crystals, our DFT code's and VASP's mean charges of an element differed by 0.01 e in the median, and by about 0.3 e at most, in perchlorates, where our DFT code's match a calculation with all the electrons."}, "notes": ["Sites are numbered by element in the order of the structure's list, and are given only where an element's atoms differ by 0.05 e or more.", "A Bader charge is not an oxidation state: in a salt it's usually smaller, and in an alloy it also counts how the atoms share the space.", "Our own script averages the atoms' charges, and gives any maximum of the density on a bond between two like atoms of a non-metal or metalloid to those atoms.", "The values leave out spin–orbit coupling.", "The remaining notes are on the crystal's structure and ground state.", "Nearly all the compounds of Fr from which the hull is built are copies of like elements' compounds, so a missing competing phase is likelier than usual.", "Without spin–orbit coupling, the gap in r²SCAN+rVV10 of a compound of Pb, Bi or Po can be far wider than the real one, as it is in PbTe and Bi₂Te₃.", "With spin–orbit coupling a gap in r²SCAN+rVV10 is usually too narrow, so it needn't be nearer the real one than the gap without."], "values": {"mean_charges_e": {"Fr": 0.79, "Bi": 0.85, "Mg": 1.59, "Te": -1.08}, "charges_of_unlike_sites_e": {"Te1": -1.03, "Te2": -0.69, "Te3": -1.5}, "mean_basin_volumes_Å3": {"Fr": 45.0, "Bi": 26.9, "Mg": 7.3, "Te": 51.5}}, "structure": {"cell": {"a": 10.335, "b": 4.577, "c": 11.024, "beta": 110.5}, "sites": [["Fr", "2e", 0.2169, 0.25, 0.2516], ["Bi", "2e", 0.6701, 0.25, 0.1231], ["Mg", "2e", 0.0851, 0.25, 0.6141], ["Te", "2e", 0.1193, 0.25, 0.8756], ["Te", "2e", 0.5251, 0.25, 0.8386], ["Te", "2e", 0.7998, 0.25, 0.4573]], "relaxed_in": "r²SCAN+rVV10", "starting_structure": "a guess, made by putting other elements into another crystal's structure, with its cell estimated from like compounds, by learned potentials and a fit to DFT's volumes"}, "ground_state": {"method": "r²SCAN+rVV10", "program": "our DFT code", "energy_above_hull_meV_per_atom": 11, "magnetic_order": "none"}, "notes_on_the_results": {"notes": ["The basins leave out 4% of the cell, where the density is under 0.001 electrons per bohr³."]}, "run_times": {"this_property": ["Our DFT code, r²SCAN+rVV10 single point with Bader charges (12 atoms, 72 k-points): 31 s on 16 vCPUs (Intel Xeon)."]}}